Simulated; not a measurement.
{"formula": "Ba2TiVS6", "space_group": "P-3m1", "property": "magnetic ground state among collinear orders", "method": {"name": "r²SCAN", "program": "dft", "known_error": "On insulators without a U in our tests, it told rightly whether a magnet has a net moment or is an antiferromagnet in 124 of 135, missed measured ordered moments by 0.4 μB on average, and gave an order to 9 of 22 that really have none. Its competing phases and elements may have used one too. Put on one zero, their energies agreed within 0.13 meV per atom in nine of ten, but about one magnetic run in fifty ended in another state."}, "notes": ["The moments are spins alone, and a site's is that within a sphere whose radius is about 0.4 of its atom's shortest bond."], "caution": "Some of these results are doubtful; see the notes after them.", "structure": {"cell": {"a": 6.783, "c": 5.685}, "sites": [["Ba", "2d", "1/3", "2/3", 0.2565], ["Ti", "1a", 0, 0, 0], ["V", "1b", 0, 0, 0.5], ["S", "6i", 0.1647, 0.8353, 0.7437]], "relaxed_in": "r²SCAN", "starting_structure": "a calculated one from the Materials Project"}, "values": {"magnetic_order": "antiferromagnetic", "kind_of_order_is_decided_in_this_method": false, "net_moment_μB_per_formula_unit": 0.0, "site_moments_μB": {"V": [0.67, -0.67]}, "list_of_orders": [{"order": "the ground state's order (spins opposed in all of the V–V pairs at 5.68 Å and 2/3 at 6.78 Å)", "energy_meV_per_magnetic_atom": -71}, {"order": "spins opposed in all of the V–V pairs at 5.68 Å and none at 6.78 Å", "energy_meV_per_magnetic_atom": -66}, {"order": "parallel spins", "energy_meV_per_magnetic_atom": 0}, {"order": "spins opposed in none of the V–V pairs at 5.68 Å and 2/3 at 6.78 Å", "energy_meV_per_magnetic_atom": 1.7}]}, "ground_state": {"method": "r²SCAN", "program": "dft", "energy_above_hull_meV_per_atom": 28}, "notes_on_the_results": {"notes": ["By their coarse meshes of k-points, the list's energies can be several meV off.", "The magnetic order is undecided, since the states that were compared may fill their orbitals differently. The values are for the one that ends lowest. Spins are opposed in all of the V–V pairs at 5.68 Å and in 2/3 at 6.78 Å. The spins form alternating (011) layers, 4.1 Å apart.", "This is the lowest state found from seven collinear starts. The list's distances and energies, per V, are from rougher runs with fewer k-points, on the structure relaxed from parallel spins. With the full k-points, and relaxed only where that promised a gain, this state lies 72 meV per V below parallel spins. Relaxing this order promised next to no gain, so its structure is the one to which the parallel start relaxed. The list leaves out the state without moments, which lies at +17.1.", "The starting structure's symmetry leaves electrons in a partly filled degenerate level, which this order's lower symmetry splits. Parallel spins weren't found with it split alike, so the difference between the two isn't a coupling of spins alone.", "Calculated moments can open a gap as narrow as this crystal's in one that is really a metal, as r²SCAN's do in TaSe₂, though a real gap may also be wider."]}}